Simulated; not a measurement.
{"formula": "ZnSi0.625Ge0.375N2", "space_group": "Pna2_1", "property": "random alloy", "of": {"alloy": "ZnSi1-xGexN2", "x": 0.375}, "method": {"name": "r²SCAN on a special quasirandom cell of 128 atoms, at 0 K and without the entropy of mixing; the gap is HSE06's without spin–orbit coupling, self-consistent on one k-point, plus what a dense mesh adds in the end members, and with degenerate band edges averaged", "program": "The DFT code, and icet 4.0 for the arrangement", "known_error": "In our tests on crystals other than halides to which it gave 4 to 6 eV, HSE06 missed 14 measured band gaps by 0.4 eV on average, nearly always too narrow, and 28 edges of absorption by as much, either way; in 15 alloys, mostly of tetrahedral semiconductors, its bowing was 0.2 eV off on average."}, "notes": ["The distances are means over each shared site's 4 nearest atoms.", "The formation energy is relative to hcp Zn, diamond Ge, diamond Si and N₂ molecules."], "structure": {"cell": {"a": 5.313, "b": 6.318, "c": 5.084}, "sites": [["Zn", "4a", 0.0838, 0.1245, 0], [{"Si": 0.625, "Ge": 0.375}, "4a", 0.0741, 0.6253, 0.0008], ["N", "4a", 0.0594, 0.6031, 0.3515], ["N", "4a", 0.104, 0.1475, 0.4007]], "relaxed_in": "r²SCAN", "starting_structure": "one between the relaxed ZnSiN2 and ZnGeN2, both begun in the structure of ZnSiN2, which is a calculated one from the Materials Project"}, "values": {"band_gap_eV": 4.32, "band_gap_with_spin_orbit_eV": 4.32, "gap_type": "direct", "valence_top_at": "Γ", "conduction_bottom_at": "Γ", "bowing_at_this_x_eV": 0.55, "end_members_gaps_in_this_structure_eV": {"ZnSiN2": 4.85, "ZnGeN2": 3.25}, "mixing_energy_meV_per_atom": 6.7, "interaction_parameter_eV_per_shared_site": 0.114, "formation_energy_eV_per_atom": -0.724, "density_g_per_cm3": 5.38, "volume_Å3_per_atom": 10.67, "volume_above_vegards_law_percent": 0.0, "mean_nearest_neighbour_distances_Å": {"Si–N": 1.75, "Ge–N": 1.85}}, "ground_state": {"method": "r²SCAN", "program": "dft", "energy_above_hull_meV_per_atom": 7}, "notes_on_the_results": {"notes": ["The bowing is of the gap at Γ, which is 5.17 eV in ZnSiN2 and 3.25 in ZnGeN2.", "The structure is the supercell's average, in ZnSiN2's symmetry, and the atoms lie up to 0.10 Å from its sites. A learned potential took the relaxation's first steps, and DFT finished it."]}, "run_times": {"this_property": ["r²SCAN single point, 2 runs (16 atoms): 12 s (72 k-points, spin-polarised) and 28 s (240 k-points) on 4 vCPUs.", "r²SCAN relaxation (16 atoms, 72 k-points, 4 steps): 12 s on 4 vCPUs (Intel Xeon 6975P-C).", "r²SCAN single point with band energies (16 atoms, 72 k-points, bands at 93 k-points): 5 s on 16 vCPUs (AMD EPYC).", "r²SCAN single point with band energies, 3 runs (16 atoms, 72 k-points): from 6 s (bands at 17 k-points) to 11 s (bands at 10 k-points) on 4 vCPUs (AMD EPYC), summing to 24 s.", "The learned potential PET-MAD, first guess at the structure, which DFT may not use (16 atoms): 15 s on 4 vCPUs (AMD EPYC).", "r²SCAN single point, 4 runs (16 atoms): from 23 s (54 k-points, spin-polarised) to 49 s (64 k-points) on 4 vCPUs (Intel Xeon), summing to 2.0 min.", "r²SCAN relaxation (16 atoms, 54 k-points, 4 steps): 16 s on 4 vCPUs (Intel Xeon).", "r²SCAN relaxation (128 atoms, 2×2×2 k-mesh, 4 steps): 35 s on 16 vCPUs (AMD EPYC).", "r²SCAN single point with band energies, 2 runs: 12 s (16 atoms, 54 k-points, bands at 93 k-points) and 52 s (128 atoms, 1 k-point, bands at 5 k-points) on 16 vCPUs (Intel Xeon).", "r²SCAN single point with band energies, 3 runs (16 atoms, bands at 4 k-points): from 8 s (8 k-points) to 19 s (54 k-points) on 4 vCPUs (Intel Xeon), summing to 38 s.", "The learned potential PET-MAD, relaxations of the shaken end members, with the choice of their supercell (128 atoms): 50 s on 4 vCPUs (AMD EPYC).", "HSE06 single point with band energies, 4 runs (16 atoms, bands at 4 k-points): from 18 s (8 k-points) to 27 s (36 k-points) on 16 vCPUs, summing to 88 s.", "icet and the learned potential PET-MAD, search for a special quasirandom structure, and its relaxation to start DFT from (128 atoms): 51 s on 4 vCPUs (AMD EPYC).", "r²SCAN+SOC single point with band energies, 2 runs (16 atoms, 8 k-points, bands at 4 k-points): 16 to 61 s each on 4 vCPUs (Intel Xeon).", "HSE06 single point with unfolded bands (128 atoms, 1 k-point, bands at 4 k-points): 28 min on 16 vCPUs (Intel Xeon).", "Together these used 8.8 vCPU-hours.", "Its runs, timed or not, include those on its pure end members."]}}